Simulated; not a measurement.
{"formula": "CeOS", "space_group": "P4/nmm", "property": "refractive index and optical absorption", "method": {"name": "r²SCAN by independent particles, moved to HSE06's gap, without excitons, local fields, phonons or spin–orbit coupling", "program": "dft", "known_error": "In our tests on 54 crystals with direct gaps over 1.2 eV, it missed the refractive index measured below the gap by 3% on average, while Abbe numbers were about a quarter too high, and absorption near the edge was often only half the measured."}, "notes": ["The onsets share the error of HSE06's gap. In our three tests on gaps that end in an empty f level, HSE06 without spin–orbit coupling lay 0 to 1.1 eV above the measured optical gap."], "caution": "Some of these results are doubtful; see the notes after them.", "values": {"refractive_index_at_long_wavelengths": 3.7, "electronic_permittivity": 13.7, "refractive_index_at_589_nm": 3.7, "refractive_index_at_589_nm_by_polarisation": {"across c": 3.69, "along c": 3.75}, "birefringence_at_long_wavelengths": 0.311, "birefringence_at_589_nm": 0.065, "abbe_number": null, "onset_of_direct_absorption_at_1_per_μm_eV": 1.05, "onset_above_band_gap_eV": 0.1, "onset_of_direct_absorption_at_10_per_μm_eV": 1.27, "direct_absorption_at_589_nm_per_μm": 43, "efficiency_of_an_ideal_solar_cell_0.5_μm_thick_by_direct_absorption_percent": 28.1}, "structure": {"origin_choice": 2, "cell": {"a": 3.878, "c": 6.666}, "sites": [["Ce", "2c", 0.25, 0.25, 0.1943], ["O", "2a", 0.75, 0.25, 0], ["S", "2c", 0.25, 0.25, 0.6348]], "relaxed_in": "r²SCAN", "starting_structure": "a calculated one from the Alexandria database"}, "ground_state": {"method": "r²SCAN", "program": "dft", "energy_above_hull_meV_per_atom": 0, "magnetic_order": "none"}, "notes_on_the_results": {"notes": ["Every transition is moved up by 0.59 eV, which makes the least direct gap 0.95 eV, as in HSE06. That is also its band gap.", "The transition across r²SCAN's least direct gap, at Γ, is forbidden or nearly so: its Kane energy 2|p|²/m is under 0.01 eV. No transition at that point up to 3.0 eV higher has a mean Kane energy of 1 eV.", "Some polarisation reaches 1 per μm at 1.04 eV, and at 1.14 eV all of them do, a spread of 0.10 eV. By axis, it is first reached at 1.04 eV across c and 1.14 eV along c.", "Up to 8 eV, the mean ε₂, smoothed by 0.1 eV, has a peak of 16 at 2.3 eV.", "Light of 589 nm lies above the direct gap, so the index there is the real part of a complex one, which we haven't tested and which can change fast with the wavelength. The mean index doesn't rise from 656 nm to 486, where it is 3.87 and 2.70, so it has no Abbe number.", "Sunlight (AM1.5G) offers 50.9 mA/cm² above the band gap of 0.95 eV, of which a film 500 nm thick on a mirror, with no reflection at its front, absorbs 46.2. With only the radiative loss of a perfect absorber with that gap, a film's efficiency would be 28.1%. That is as uncertain as the absorption near the edge.", "The shift exceeds the gap that it corrects, so the strength of the absorption near the edge is uncertain. r²SCAN misplaces the f levels of Ce, so the transitions from or to them are unreliable.", "Spin–orbit coupling, which is left out, narrows the band gap by 0.10 eV, and may move the onsets by as much.", "The remaining notes are on the crystal's structure and ground state.", "In r²SCAN, a gap as narrow as this crystal's is often half the real one, or less."]}, "run_times": {"this_property": ["HSE06 single point with band energies (6 atoms, 144 k-points, bands at 1 k-point): 45 s on 16 vCPUs (Intel Xeon).", "HSE06 single point (6 atoms, 144 k-points): 12 s on 16 vCPUs (AMD EPYC).", "r²SCAN single point with independent-particle optics (6 atoms, 384 k-points, 192-point k-mesh for the optics, 69 bands, k·p interpolation between the k-points): 41 s on 4 vCPUs (Intel Xeon).", "r²SCAN single point with independent-particle optics (6 atoms, 384 k-points, 1 k-point for the optics, 32 empty bands): 18 s on 4 vCPUs (Intel Xeon).", "Together these used 19 vCPU-minutes."]}}